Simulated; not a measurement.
{"material": "VN on AlGaN₂(10-10)", "family": "contacts to nitride semiconductors", "design": {"semiconductor": "AlGaN2", "face": "(10-10)", "contact": "VN"}, "name": "VN on AlGaN₂(10-10)", "semiconductor": "AlGaN2", "semiconductor_face": "(10-10)", "contact": "VN", "contact_structure": "rock salt", "contact_space_group": "Fm-3m", "spin": "none, so any magnetic order is left out", "terminating_element": null, "segregated_element": null, "method": "Periodic cells of alternating semiconductor and contact, each with two interfaces and its own orientation of the contact, which takes the strain. The learned potential PET-MAD chose each cell's endings and arrangement. Our DFT code then relaxed all but the semiconductor's middle in r²SCAN (PAW, 480 eV). A barrier joins r²SCAN's Fermi level to the bulk's HSE06 band edges through the electrostatic potential in that middle, with spin–orbit coupling in the valence edge. It is the named face's, and the interface energy is the mean of that face's and the opposite one's. The interface energy is against the bulk semiconductor and a bulk supercell of the strained contact that is free to distort, at the chemical potentials given, which are in the middle of any range that is left free, and against the pure element for any added atoms. That supercell has the area in which the cell was searched, and is at least 8 Å thick. The interface energy with no reservoir has each cell at the potentials that favour it least, of those that the two crystals allow with the difference between the two mixed elements held as given. A relaxation has settled once its forces are under 0.12 eV/Å and the next step promises under 0.03 eV, or once they are under 0.35 eV/Å and two steps have gained under 0.03 eV.", "check_against_measurements": {"summary": "This method failed its comparison with measurements on such contacts. Against published electron barriers of 13 contacts on GaN and AlN, it was 1.16 eV off (root mean square), though studies of n-type and p-type layers differ by more than that among themselves. Within one study, the difference between two contacts was 1.00 eV off, which is worse than the 0.42 eV of predicting none. AlGaN₂, BN, most compounds and interface energies are unchecked. That comparison came before the search was made to favour stoichiometric faces, and a rerun of most of its cases was still worse than predicting none. The calculated gaps of GaN and AlN are 3.15 and 5.61 eV, against a measured 3.43 (Liu et al., MRS Proceedings) and 6.02 (Physical Review B 82, 075208, 2010). So these values are this method's, and aren't known to be a real contact's.", "properties": {}}, "notes": ["this face is nonpolar, but the ordered crystal's two sides differ, so the barrier is one side's, and is rough, as the potential's slope in the semiconductor's middle is followed in a straight line to the face", "every interface is clean and at 0 K; the search lets the outer 3 to 4 Å of each crystal mix, which for a reactive metal can take up most or all of the contact, as that may be only 11 Å thick", "the search is short and can miss the lowest arrangement, and the barriers have no image lowering or band bending", "the k-mesh is shifted to leave out the zone's centre, so states at a band's very edge aren't sampled; a negative barrier means that the Fermi level lies in the band, and its size is rough", "VASP supplied the band edges' small steps from the k-mesh to the true extrema, and the spin–orbit shift", "the two mixed elements' chemical potentials differ as the energies of formation of AlN and GaN do, or as nearly as the contact allows", "AlGaN₂ is an ordered crystal, which stands for the alloy with equal parts"], "electron_barrier_eV": 1.88, "hole_barrier_eV": 2.3, "hse06_band_gap_eV": 4.18, "interface_energy_J_per_m2": 1.99, "interface_energy_with_no_reservoir_J_per_m2": 2.19, "values_are": "means over the cells", "cells_without_a_result": 0, "barrier_standard_error_eV": 0.19, "barrier_standard_error_is": "from the 0.27 eV by which such a contact's cells usually scatter", "chemical_potentials_against_the_elements_eV": {"Al": -2.6, "Ga": -0.65, "N": -0.65, "V": -1.66}, "cells": [{"contact_face": "(311)", "contact_strains_percent": [-2.9, -5.2], "area_angstrom2": 64.1, "formula": "Al36Ga36N122V47", "electron_barrier_eV": 2.06, "hole_barrier_eV": 2.13, "interface_energy_J_per_m2": 1.98, "rough_electron_barrier_at_the_opposite_face_eV": 1.5, "k_mesh": [4, 4, 1], "largest_force_eV_per_angstrom": 0.117, "relaxation_settled": true, "thickest_mixed_layer_angstrom": 0.0, "contact_atoms": 97, "contact_atoms_over_3.6_angstrom_from_the_semiconductors": 65, "structure_from_the_learned_potential": {"lattice_angstrom": [[-6.291, 0.0, 0.0], [-3.145, -10.195, 0.0], [-1.724, 1.009, 38.215]], "species": ["V", "V", "V", "V", "V", "N", "N", "N", "N", "N", "V", "V", "V", "N", "V", "N", "V", "N", "N", "V", "V", "V", "V", "N", "V", "N", "N", "N", "N", "V", "N", "N", "N", "Al", "Al", "N", "Al", "Al", "N", "Ga", "Ga", "N", "N", "N", "N", "Ga", "Ga", "N", "N", "Al", "Al", "Al", "N", "Al", "N", "Ga", "N", "Ga", "N", "N", "N", "Ga", "Ga", "Al", "N", "Al", "N", "Al", "N", "Al", "N", "Ga", "N", "Ga", "N", "Ga", "N", "Ga", "N", "Al", "N", "Al", "N", "Al", "N", "Al", "N", "Ga", "N", "Ga", "N", "Ga", "N", "Ga", "N", "Al", "N", "Al", "N", "Al", "N", "Al", "N", "Ga", "N", "Ga", "N", "Ga", "N", "Ga", "N", "Al", "N", "Al", "N", "Al", "N", "Al", "N", "Ga", "N", "Ga", "N", "Ga", "N", "Ga", "N", "Al", "N", "Al", "N", "Al", "N", "Al", "N", "Ga", "N", "Ga", "N", "Ga", "N", "Ga", "N", "Al", "Al", "Al", "Al", "N", "N", "N", "N", "N", "N", "Ga", "Ga", "N", "N", "Ga", "Ga", "Al", "Al", "N", "Al", "N", "Al", "N", "N", "N", "N", "N", "Ga", "Ga", "Ga", "N", "Ga", "V", "V", "N", "N", "N", "V", "N", "N", "V", "V", "V", "N", "N", "N", "N", "N", "V", "V", "V", "V", "V", "N", "N", "N", "N", "N", "V", "V", "V", "V", "V", "N", "N", "N", "N", "N", "V", "V", "V", "V", "V", "N", "N", "N", "N", "N", "V", "V", "V", "V", "V", "N", "N", "N", "N", "N", "V", "V", "V", "V", "V", "N", "N", "N", "N", "N"], "cartesian_positions_angstrom": [[-5.67, -3.525, -16.797], [-6.203, -9.611, -16.612], [-1.117, -1.48, -16.658], [-8.158, -7.524, -16.406], [-3.642, -5.625, -16.342], [-5.633, -1.69, -15.952], [-3.834, -3.761, -15.894], [-4.349, -9.868, -15.804], [-6.24, -7.743, -15.737], [-8.022, -5.68, -15.518], [-4.257, -7.891, -15.329], [-3.79, -1.888, -15.322], [-5.769, 0.009, -14.89], [-3.812, -0.046, -14.901], [-6.345, -6.07, -14.456], [-8.802, -8.227, -14.54], [-1.52, -4.071, -14.408], [-4.381, -6.19, -14.474], [-1.808, -2.176, -14.476], [-4.532, -4.265, -14.144], [-6.983, -8.471, -14.052], [-1.953, -0.272, -14.049], [-2.526, -6.497, -13.669], [-4.578, -2.323, -13.574], [-6.411, -2.207, -13.307], [-6.29, -4.394, -13.199], [-0.108, -0.22, -13.192], [-2.825, -4.473, -13.028], [-6.856, -6.981, -12.844], [-2.98, -2.563, -12.883], [-5.888, -9.411, -12.818], [-3.132, -6.95, -11.605], [-6.413, -6.857, -11.503], [-6.3, -4.944, -11.361], [-6.286, -0.09, -11.314], [-6.313, -1.994, -11.289], [-3.106, -5.112, -11.247], [-3.092, 0.042, -11.192], [-3.111, -1.854, -11.18], [-4.7, -7.65, -10.679], [-7.953, -7.646, -10.517], [-4.7, -4.517, -10.448], [-7.874, -9.612, -10.449], [-1.56, -4.513, -10.37], [-4.644, -9.601, -10.378], [-4.731, -2.57, -10.378], [-1.54, -2.58, -10.304], [-4.733, -7.0, -8.781], [-7.881, -7.003, -8.693], [-4.72, -5.118, -8.622], [-4.723, 0.018, -8.593], [-7.855, -5.118, -8.579], [-4.725, -1.882, -8.601], [-1.547, 0.028, -8.568], [-1.562, -1.872, -8.556], [-6.287, -7.649, -7.773], [-3.152, -4.527, -7.722], [-3.17, -7.643, -7.759], [-6.289, -9.609, -7.722], [-6.28, -4.529, -7.712], [-3.132, -9.602, -7.694], [-3.15, -2.556, -7.686], [-6.282, -2.561, -7.669], [-3.148, -5.095, -5.892], [-3.152, -6.986, -5.937], [-6.287, -5.101, -5.888], [-6.289, -6.994, -5.943], [-3.142, -10.179, -5.88], [-6.289, -1.879, -5.888], [-6.291, -10.179, -5.891], [-3.148, -1.88, -5.897], [-4.718, -7.645, -4.994], [-4.718, -9.611, -4.994], [-7.864, -7.645, -4.994], [-7.864, -9.611, -4.994], [-1.573, -2.548, -4.994], [-1.573, -4.514, -4.994], [-4.718, -2.548, -4.994], [-4.718, -4.514, -4.994], [-1.573, -5.086, -3.178], [-7.864, -6.978, -3.178], [-4.718, -5.086, -3.178], [-4.718, -6.978, -3.178], [-7.864, -10.184, -3.178], [-4.718, -1.881, -3.178], [-4.718, -10.184, -3.178], [-1.573, -1.881, -3.178], [-3.145, -7.645, -2.27], [-3.145, -9.611, -2.27], [-6.291, -7.645, -2.27], [-6.291, -9.611, -2.27], [-6.291, -2.548, -2.27], [-6.291, -4.514, -2.27], [-3.145, -2.548, -2.27], [-3.145, -4.514, -2.27], [-6.291, -5.086, -0.454], [-6.291, -6.978, -0.454], [-3.145, -5.086, -0.454], [-3.145, -6.978, -0.454], [-6.291, -10.184, -0.454], [-3.145, -1.881, -0.454], [-3.145, -10.184, -0.454], [-6.291, -1.881, -0.454], [-7.864, -7.645, 0.454], [-7.864, -9.611, 0.454], [-4.718, -7.645, 0.454], [-4.718, -9.611, 0.454], [-4.718, -2.548, 0.454], [-4.718, -4.514, 0.454], [-1.573, -2.548, 0.454], [-1.573, -4.514, 0.454], [-4.718, -5.086, 2.27], [-4.718, -6.978, 2.27], [-1.573, -5.086, 2.27], [-7.864, -6.978, 2.27], [-4.718, -10.184, 2.27], [-1.573, -1.881, 2.27], [-7.864, -10.184, 2.27], [-4.718, -1.881, 2.27], [-6.291, -7.645, 3.178], [-6.291, -9.611, 3.178], [-3.145, -7.645, 3.178], [-3.145, -9.611, 3.178], [-3.145, -2.548, 3.178], [-3.145, -4.514, 3.178], [-6.291, -2.548, 3.178], [-6.291, -4.514, 3.178], [-3.145, -5.086, 4.994], [-3.145, -6.978, 4.994], [-6.291, -5.086, 4.994], [-6.291, -6.978, 4.994], [-3.145, -10.184, 4.994], [-6.291, -1.881, 4.994], [-6.291, -10.184, 4.994], [-3.145, -1.881, 4.994], [-4.713, -7.64, 5.907], [-4.715, -9.604, 5.913], [-7.867, -7.641, 5.894], [-7.867, -9.602, 5.886], [-1.572, -2.54, 5.901], [-1.574, -4.506, 5.896], [-4.722, -2.553, 5.893], [-4.714, -4.518, 5.903], [-4.729, 0.003, 7.672], [-7.86, -5.077, 7.699], [-4.702, -5.082, 7.714], [-1.567, 0.02, 7.72], [-4.738, -1.888, 7.715], [-1.582, -1.873, 7.733], [-7.869, -6.971, 7.727], [-4.7, -6.985, 7.757], [-6.327, -9.593, 8.571], [-6.29, -4.505, 8.578], [-6.303, -7.64, 8.603], [-3.162, -2.573, 8.602], [-3.11, -9.595, 8.635], [-3.124, -4.533, 8.632], [-6.306, -2.544, 8.643], [-3.117, -7.632, 8.666], [-3.222, -0.004, 10.325], [-6.216, -5.058, 10.373], [-3.242, -1.868, 10.397], [-6.246, 0.008, 10.428], [-6.308, -6.966, 10.438], [-3.15, -5.042, 10.486], [-6.31, -1.855, 10.487], [-3.101, -6.974, 10.597], [-4.756, -9.617, 11.057], [-4.723, -4.513, 11.238], [-1.476, -4.373, 11.248], [-4.755, -7.661, 11.266], [-4.758, -2.655, 11.351], [-1.668, -2.311, 11.428], [-7.8, -9.568, 11.496], [-7.785, -7.511, 11.542], [-5.065, -9.981, 12.894], [-7.518, -4.468, 13.081], [-7.392, -6.391, 13.17], [-5.253, -8.129, 13.226], [-4.703, -2.054, 13.222], [-4.729, -0.108, 13.333], [-2.906, -4.343, 13.513], [-0.287, -0.154, 13.449], [-2.812, -2.358, 14.056], [-5.535, -6.449, 14.108], [-3.556, -8.479, 14.292], [-2.957, -0.498, 14.512], [-0.987, -2.724, 14.464], [-5.552, -4.6, 14.509], [-7.983, -8.729, 14.648], [-3.576, -6.645, 14.746], [-5.4, -2.743, 14.789], [-7.862, -6.742, 14.98], [-6.118, -8.832, 15.01], [-3.612, -4.769, 15.127], [-0.994, -0.9, 15.234], [-3.633, -2.955, 15.874], [-6.102, -7.027, 15.913], [-1.752, -5.041, 15.985], [-4.216, -9.104, 15.902], [-5.467, -1.0, 15.841], [-1.66, -3.112, 16.372], [-6.142, -5.102, 16.377], [-3.692, -1.114, 16.537], [-4.136, -7.208, 16.683], [-8.569, -9.365, 16.616], [-1.704, -1.283, 17.152], [-2.297, -7.418, 17.11], [-6.132, -3.307, 17.167], [-6.659, -9.413, 17.088], [-4.265, -5.34, 17.16], [-4.75, -9.561, 17.726], [-2.389, -5.574, 17.899], [-6.042, -1.408, 17.718], [-6.856, -7.618, 17.904], [-4.344, -3.548, 17.914], [-2.339, -3.69, 18.427], [-9.261, -9.759, 18.512], [-6.738, -5.718, 18.509], [-4.193, -1.646, 18.457], [-4.887, -7.752, 18.526], [-2.286, -1.911, 19.11], [-2.946, -7.815, 19.049], [-6.71, -3.846, 19.092], [-7.383, -9.924, 18.953], [-4.744, -5.851, 19.039], [-2.955, -6.025, 19.864], [-6.674, -1.948, 19.662], [-7.351, -8.08, 19.74], [-4.827, -4.055, 19.839], [-2.351, 0.037, 19.652], [-3.043, -4.285, 20.77], [-0.542, -0.118, 20.438], [-7.413, -6.218, 20.55], [-4.886, -2.222, 20.539], [-5.498, -8.38, 20.513], [-3.553, -8.41, 20.971], [-7.324, -4.381, 21.022], [-4.828, -0.296, 20.968], [-5.47, -6.444, 21.048], [-2.985, -2.348, 20.99]]}, "structure_relaxed_in_r2scan": {"lattice_angstrom": [[-6.291, 0.0, 0.0], [-3.145, -10.195, 0.0], [-1.751, 0.937, 38.306]], "species": ["V", "V", "V", "V", "V", "N", "N", "N", "N", "N", "V", "V", "V", "N", "V", "N", "V", "N", "N", "V", "V", "V", "V", "N", "V", "N", "N", "N", "N", "V", "N", "N", "N", "Al", "Al", "N", "Al", "Al", "N", "Ga", "Ga", "N", "N", "N", "N", "Ga", "Ga", "N", "N", "Al", "Al", "Al", "N", "Al", "N", "Ga", "N", "Ga", "N", "N", "N", "Ga", "Ga", "Al", "N", "Al", "N", "Al", "N", "Al", "N", "Ga", "N", "Ga", "N", "Ga", "N", "Ga", "N", "Al", "N", "Al", "N", "Al", "N", "Al", "N", "Ga", "N", "Ga", "N", "Ga", "N", "Ga", "N", "Al", "N", "Al", "N", "Al", "N", "Al", "N", "Ga", "N", "Ga", "N", "Ga", "N", "Ga", "N", "Al", "N", "Al", "N", "Al", "N", "Al", "N", "Ga", "N", "Ga", "N", "Ga", "N", "Ga", "N", "Al", "N", "Al", "N", "Al", "N", "Al", "N", "Ga", "N", "Ga", "N", "Ga", "N", "Ga", "N", "Al", "Al", "Al", "Al", "N", "N", "N", "N", "N", "N", "Ga", "Ga", "N", "N", "Ga", "Ga", "Al", "Al", "N", "Al", "N", "Al", "N", "N", "N", "N", "N", "Ga", "Ga", "Ga", "N", "Ga", "V", "V", "N", "N", "N", "V", "N", "N", "V", "V", "V", "N", "N", "N", "N", "N", "V", "V", "V", "V", "V", "N", "N", "N", "N", "N", "V", "V", "V", "V", "V", "N", "N", "N", "N", "N", "V", "V", "V", "V", "V", "N", "N", "N", "N", "N", "V", "V", "V", "V", "V", "N", "N", "N", "N", "N", "V", "V", "V", "V", "V", "N", "N", "N", "N", "N"], "cartesian_positions_angstrom": [[-5.616, -3.505, -16.808], [-6.174, -9.702, -16.706], [-1.113, -1.454, -16.751], [-8.107, -7.49, -16.496], [-3.618, -5.587, -16.446], [-5.562, -1.626, -16.054], [-3.834, -3.73, -15.897], [-4.306, -9.85, -15.829], [-6.2, -7.746, -15.82], [-8.014, -5.662, -15.506], [-4.242, -7.868, -15.335], [-3.648, -1.866, -15.288], [-5.725, -0.006, -14.898], [-3.756, -0.025, -14.957], [-6.325, -6.105, -14.491], [-8.756, -8.234, -14.616], [-1.481, -4.092, -14.371], [-4.346, -6.158, -14.537], [-1.735, -2.194, -14.533], [-4.574, -4.261, -14.169], [-6.912, -8.472, -14.102], [-1.952, -0.263, -14.105], [-2.407, -6.578, -13.672], [-4.562, -2.289, -13.67], [-6.402, -2.134, -13.362], [-6.268, -4.376, -13.186], [-0.092, -0.176, -13.188], [-2.829, -4.44, -13.023], [-6.874, -6.977, -12.853], [-2.953, -2.527, -12.902], [-5.942, -9.445, -12.832], [-3.124, -6.945, -11.566], [-6.406, -6.857, -11.477], [-6.3, -4.955, -11.366], [-6.29, -0.063, -11.319], [-6.305, -1.952, -11.294], [-3.109, -5.109, -11.26], [-3.094, 0.054, -11.195], [-3.115, -1.836, -11.18], [-4.705, -7.641, -10.696], [-7.941, -7.633, -10.518], [-4.703, -4.507, -10.444], [-7.876, -9.591, -10.431], [-1.558, -4.496, -10.377], [-4.648, -9.582, -10.371], [-4.738, -2.557, -10.405], [-1.528, -2.556, -10.328], [-4.734, -6.999, -8.764], [-7.877, -6.995, -8.675], [-4.722, -5.113, -8.634], [-4.724, 0.02, -8.608], [-7.855, -5.108, -8.595], [-4.724, -1.882, -8.596], [-1.547, 0.031, -8.582], [-1.563, -1.871, -8.549], [-6.286, -7.646, -7.774], [-3.151, -4.523, -7.717], [-3.17, -7.64, -7.766], [-6.288, -9.606, -7.716], [-6.281, -4.523, -7.708], [-3.132, -9.598, -7.688], [-3.151, -2.555, -7.697], [-6.281, -2.558, -7.68], [-3.149, -5.096, -5.9], [-3.152, -6.989, -5.929], [-6.287, -5.101, -5.896], [-6.288, -6.994, -5.932], [-3.142, -10.179, -5.887], [-6.288, -1.88, -5.883], [-6.292, -10.179, -5.898], [-3.148, -1.882, -5.893], [-4.718, -7.645, -4.994], [-4.718, -9.611, -4.994], [-7.864, -7.645, -4.994], [-7.864, -9.611, -4.994], [-1.573, -2.548, -4.994], [-1.573, -4.514, -4.994], [-4.718, -2.548, -4.994], [-4.718, -4.514, -4.994], [-1.573, -5.086, -3.178], [-7.864, -6.978, -3.178], [-4.718, -5.086, -3.178], [-4.718, -6.978, -3.178], [-7.864, -10.184, -3.178], [-4.718, -1.881, -3.178], [-4.718, -10.184, -3.178], [-1.573, -1.881, -3.178], [-3.145, -7.645, -2.27], [-3.145, -9.611, -2.27], [-6.291, -7.645, -2.27], [-6.291, -9.611, -2.27], [-6.291, -2.548, -2.27], [-6.291, -4.514, -2.27], [-3.145, -2.548, -2.27], [-3.145, -4.514, -2.27], [-6.291, -5.086, -0.454], [-6.291, -6.978, -0.454], [-3.145, -5.086, -0.454], [-3.145, -6.978, -0.454], [-6.291, -10.184, -0.454], [-3.145, -1.881, -0.454], [-3.145, -10.184, -0.454], [-6.291, -1.881, -0.454], [-7.864, -7.645, 0.454], [-7.864, -9.611, 0.454], [-4.718, -7.645, 0.454], [-4.718, -9.611, 0.454], [-4.718, -2.548, 0.454], [-4.718, -4.514, 0.454], [-1.573, -2.548, 0.454], [-1.573, -4.514, 0.454], [-4.718, -5.086, 2.27], [-4.718, -6.978, 2.27], [-1.573, -5.086, 2.27], [-7.864, -6.978, 2.27], [-4.718, -10.184, 2.27], [-1.573, -1.881, 2.27], [-7.864, -10.184, 2.27], [-4.718, -1.881, 2.27], [-6.291, -7.645, 3.178], [-6.291, -9.611, 3.178], [-3.145, -7.645, 3.178], [-3.145, -9.611, 3.178], [-3.145, -2.548, 3.178], [-3.145, -4.514, 3.178], [-6.291, -2.548, 3.178], [-6.291, -4.514, 3.178], [-3.145, -5.086, 4.994], [-3.145, -6.978, 4.994], [-6.291, -5.086, 4.994], [-6.291, -6.978, 4.994], [-3.145, -10.184, 4.994], [-6.291, -1.881, 4.994], [-6.291, -10.184, 4.994], [-3.145, -1.881, 4.994], [-4.712, -7.645, 5.915], [-4.714, -9.608, 5.908], [-7.867, -7.644, 5.902], [-7.867, -9.603, 5.878], [-1.572, -2.542, 5.912], [-1.574, -4.505, 5.887], [-4.722, -2.555, 5.9], [-4.714, -4.516, 5.891], [-4.728, 0.002, 7.676], [-7.861, -5.077, 7.701], [-4.702, -5.084, 7.71], [-1.564, 0.02, 7.734], [-4.738, -1.888, 7.707], [-1.579, -1.874, 7.732], [-7.866, -6.971, 7.719], [-4.696, -6.987, 7.749], [-6.325, -9.595, 8.562], [-6.287, -4.501, 8.559], [-6.301, -7.646, 8.609], [-3.164, -2.572, 8.616], [-3.106, -9.595, 8.625], [-3.13, -4.531, 8.615], [-6.302, -2.542, 8.659], [-3.112, -7.637, 8.677], [-3.237, 0.006, 10.344], [-6.217, -5.061, 10.361], [-3.252, -1.867, 10.394], [-6.227, 0.018, 10.455], [-6.3, -6.956, 10.421], [-3.158, -5.042, 10.485], [-6.303, -1.849, 10.483], [-3.088, -6.963, 10.571], [-4.754, -9.604, 11.022], [-4.733, -4.51, 11.235], [-1.487, -4.372, 11.196], [-4.742, -7.663, 11.25], [-4.764, -2.642, 11.388], [-1.67, -2.294, 11.427], [-7.81, -9.546, 11.468], [-7.77, -7.532, 11.532], [-5.053, -9.961, 12.878], [-7.526, -4.454, 13.008], [-7.319, -6.368, 13.185], [-5.124, -8.083, 13.188], [-4.649, -2.098, 13.277], [-4.597, -0.157, 13.412], [-2.887, -4.388, 13.466], [-0.268, -0.153, 13.455], [-2.76, -2.443, 14.069], [-5.524, -6.431, 14.146], [-3.484, -8.491, 14.313], [-2.875, -0.548, 14.497], [-0.922, -2.812, 14.387], [-5.396, -4.661, 14.684], [-7.915, -8.748, 14.637], [-3.524, -6.679, 14.786], [-5.405, -2.77, 14.881], [-7.765, -6.785, 15.004], [-6.033, -8.865, 14.993], [-3.427, -4.766, 15.134], [-0.974, -0.956, 15.206], [-3.534, -2.996, 15.898], [-6.018, -7.097, 15.947], [-1.652, -5.073, 15.984], [-4.153, -9.156, 15.885], [-5.379, -0.993, 15.792], [-1.549, -3.108, 16.338], [-6.095, -5.202, 16.57], [-3.536, -1.175, 16.522], [-4.061, -7.29, 16.668], [-8.505, -9.392, 16.606], [-1.604, -1.3, 17.171], [-2.227, -7.441, 17.119], [-6.033, -3.329, 17.143], [-6.605, -9.478, 17.144], [-4.165, -5.391, 17.152], [-4.642, -9.537, 17.69], [-2.339, -5.604, 17.935], [-5.938, -1.391, 17.651], [-6.803, -7.68, 17.918], [-4.284, -3.616, 17.995], [-2.274, -3.699, 18.415], [-9.183, -9.781, 18.51], [-6.684, -5.758, 18.502], [-4.144, -1.677, 18.428], [-4.828, -7.764, 18.568], [-2.256, -1.919, 19.071], [-2.887, -7.846, 19.052], [-6.656, -3.864, 19.08], [-7.336, -9.97, 19.083], [-4.748, -5.81, 18.999], [-2.923, -6.045, 19.892], [-6.617, -2.013, 19.701], [-7.282, -8.074, 19.786], [-4.799, -4.078, 19.898], [-2.283, 0.029, 19.684], [-3.091, -4.354, 20.856], [-0.49, -0.229, 20.458], [-7.362, -6.256, 20.698], [-4.869, -2.293, 20.68], [-5.432, -8.403, 20.623], [-3.491, -8.455, 20.965], [-7.307, -4.41, 21.014], [-4.802, -0.387, 20.982], [-5.446, -6.493, 21.127], [-2.932, -2.398, 20.937]]}}, {"contact_face": "(311)", "contact_strains_percent": [-2.9, -5.2], "area_angstrom2": 64.1, "formula": "Al36Ga36N122V48", "electron_barrier_eV": 1.7, "hole_barrier_eV": 2.48, "interface_energy_J_per_m2": 2.0, "rough_electron_barrier_at_the_opposite_face_eV": 2.33, "k_mesh": [4, 4, 1], "largest_force_eV_per_angstrom": 0.112, "relaxation_settled": true, "thickest_mixed_layer_angstrom": 0.0, "contact_atoms": 98, "contact_atoms_over_3.6_angstrom_from_the_semiconductors": 67, "structure_from_the_learned_potential": {"lattice_angstrom": [[-6.291, 0.0, 0.0], [-3.145, -10.195, 0.0], [4.086, 3.346, 38.353]], "species": ["V", "V", "V", "V", "V", "N", "N", "N", "N", "N", "V", "V", "V", "V", "N", "N", "V", "N", "N", "V", "V", "V", "N", "N", "N", "V", "N", "V", "N", "N", "N", "Al", "N", "Al", "Al", "Al", "N", "N", "N", "Ga", "N", "N", "Ga", "Ga", "N", "Ga", "Al", "N", "Al", "Al", "Al", "N", "N", "N", "N", "N", "N", "N", "Ga", "Ga", "Ga", "Ga", "Al", "N", "Al", "N", "Al", "N", "Al", "N", "Ga", "N", "Ga", "N", "Ga", "N", "Ga", "N", "Al", "N", "Al", "N", "Al", "N", "Al", "N", "Ga", "N", "Ga", "N", "Ga", "N", "Ga", "N", "Al", "N", "Al", "N", "Al", "N", "Al", "N", "Ga", "N", "Ga", "N", "Ga", "N", "Ga", "N", "Al", "N", "Al", "N", "Al", "N", "Al", "N", "Ga", "N", "Ga", "N", "Ga", "N", "Ga", "N", "Al", "N", "Al", "N", "Al", "N", "Al", "N", "Ga", "N", "Ga", "N", "Ga", "N", "Ga", "N", "Al", "Al", "Al", "Al", "N", "N", "N", "N", "N", "N", "N", "Ga", "Ga", "Ga", "N", "Ga", "Al", "Al", "Al", "N", "Al", "N", "N", "N", "N", "N", "N", "Ga", "Ga", "N", "Ga", "Ga", "V", "V", "V", "N", "N", "N", "N", "N", "V", "V", "V", "V", "V", "N", "N", "N", "N", "N", "V", "V", "V", "V", "V", "N", "N", "N", "N", "N", "V", "V", "V", "V", "V", "N", "N", "N", "N", "N", "V", "V", "V", "V", "V", "N", "N", "N", "N", "N", "V", "V", "V", "V", "V", "N", "N", "N", "N", "N", "V", "V", "V", "V", "V", "N", "N", "N", "N", "N"], "cartesian_positions_angstrom": [[-3.583, -0.588, -16.683], [-6.1, -4.566, -16.443], [-4.206, -6.792, -16.431], [-8.732, -8.663, -16.39], [-1.657, -2.484, -16.234], [-3.611, -2.414, -15.899], [-6.132, -6.535, -15.742], [-1.726, -4.438, -15.794], [-5.432, -0.308, -15.762], [-4.337, -8.688, -15.647], [-5.546, -2.155, -15.136], [-3.413, -4.094, -14.816], [-7.896, -6.19, -14.755], [-5.991, -8.377, -14.557], [-5.405, -3.976, -14.612], [-3.506, -6.088, -14.584], [-1.244, 0.011, -14.326], [-7.972, -8.068, -14.494], [-1.252, -1.855, -14.402], [-5.374, -5.819, -14.171], [-7.852, -9.992, -14.048], [-7.322, -3.741, -14.02], [-4.709, -1.662, -13.517], [-6.03, -9.935, -13.228], [-5.162, -7.498, -13.201], [-3.352, -7.577, -13.181], [-7.03, -5.491, -13.178], [-3.01, -1.855, -13.128], [-3.229, -9.542, -13.03], [-2.874, -3.838, -13.058], [-3.106, -6.91, -11.492], [-3.108, -4.929, -11.437], [-6.337, -1.928, -11.361], [-6.232, -10.034, -11.271], [-6.394, -5.257, -11.302], [-6.296, -0.102, -11.283], [-3.111, -1.764, -11.279], [-6.288, -7.046, -11.087], [-4.743, -4.523, -10.57], [-4.784, -2.545, -10.515], [-7.874, -9.614, -10.451], [-1.604, -4.505, -10.415], [-7.869, -7.672, -10.412], [-1.525, -2.55, -10.417], [-4.657, -9.581, -10.39], [-4.694, -7.642, -10.4], [-4.717, -5.084, -8.663], [-4.717, -1.909, -8.66], [-4.713, -0.014, -8.614], [-1.594, -5.098, -8.608], [-1.56, -0.0, -8.585], [-7.901, -6.991, -8.608], [-4.675, -6.972, -8.605], [-1.581, -1.889, -8.606], [-6.291, -4.523, -7.743], [-3.164, -4.509, -7.728], [-6.29, -9.608, -7.723], [-3.132, -9.623, -7.704], [-6.288, -7.636, -7.731], [-6.287, -2.554, -7.721], [-3.155, -2.55, -7.719], [-3.144, -7.659, -7.675], [-3.15, -5.083, -5.901], [-3.145, -6.977, -5.883], [-6.287, -5.089, -5.907], [-6.291, -6.985, -5.914], [-3.142, -10.195, -5.889], [-6.289, -1.893, -5.906], [-6.291, -10.183, -5.898], [-3.149, -1.884, -5.905], [-4.718, -7.645, -4.994], [-4.718, -9.611, -4.994], [-7.864, -7.645, -4.994], [-7.864, -9.611, -4.994], [-1.573, -2.548, -4.994], [-1.573, -4.514, -4.994], [-4.718, -2.548, -4.994], [-4.718, -4.514, -4.994], [-1.573, -5.086, -3.178], [-7.864, -6.978, -3.178], [-4.718, -5.086, -3.178], [-4.718, -6.978, -3.178], [-7.864, -10.184, -3.178], [-4.718, -1.881, -3.178], [-4.718, -10.184, -3.178], [-1.573, -1.881, -3.178], [-3.145, -7.645, -2.27], [-3.145, -9.611, -2.27], [-6.291, -7.645, -2.27], [-6.291, -9.611, -2.27], [-6.291, -2.548, -2.27], [-6.291, -4.514, -2.27], [-3.145, -2.548, -2.27], [-3.145, -4.514, -2.27], [-6.291, -5.086, -0.454], [-6.291, -6.978, -0.454], [-3.145, -5.086, -0.454], [-3.145, -6.978, -0.454], [-6.291, -10.184, -0.454], [-3.145, -1.881, -0.454], [-3.145, -10.184, -0.454], [-6.291, -1.881, -0.454], [-7.864, -7.645, 0.454], [-7.864, -9.611, 0.454], [-4.718, -7.645, 0.454], [-4.718, -9.611, 0.454], [-4.718, -2.548, 0.454], [-4.718, -4.514, 0.454], [-1.573, -2.548, 0.454], [-1.573, -4.514, 0.454], [-4.718, -5.086, 2.27], [-4.718, -6.978, 2.27], [-1.573, -5.086, 2.27], [-7.864, -6.978, 2.27], [-4.718, -10.184, 2.27], [-1.573, -1.881, 2.27], [-7.864, -10.184, 2.27], [-4.718, -1.881, 2.27], [-6.291, -7.645, 3.178], [-6.291, -9.611, 3.178], [-3.145, -7.645, 3.178], [-3.145, -9.611, 3.178], [-3.145, -2.548, 3.178], [-3.145, -4.514, 3.178], [-6.291, -2.548, 3.178], [-6.291, -4.514, 3.178], [-3.145, -5.086, 4.994], [-3.145, -6.978, 4.994], [-6.291, -5.086, 4.994], [-6.291, -6.978, 4.994], [-3.145, -10.184, 4.994], [-6.291, -1.881, 4.994], [-6.291, -10.184, 4.994], [-3.145, -1.881, 4.994], [-4.716, -7.64, 5.904], [-4.719, -9.606, 5.885], [-7.865, -7.634, 5.903], [-7.864, -9.6, 5.871], [-1.573, -2.543, 5.904], [-1.579, -4.509, 5.92], [-4.714, -2.55, 5.901], [-4.718, -4.515, 5.909], [-4.716, 0.005, 7.647], [-1.572, 0.017, 7.676], [-4.721, -5.085, 7.714], [-1.589, -5.072, 7.733], [-4.693, -1.894, 7.73], [-7.869, -6.958, 7.745], [-1.566, -1.886, 7.744], [-4.716, -6.975, 7.747], [-3.13, -9.574, 8.523], [-6.308, -9.589, 8.524], [-6.287, -4.512, 8.627], [-6.3, -7.635, 8.632], [-6.276, -2.547, 8.637], [-3.138, -7.621, 8.654], [-3.177, -4.536, 8.684], [-3.121, -2.569, 8.673], [-6.242, 0.038, 10.279], [-3.186, 0.002, 10.278], [-6.312, -5.086, 10.402], [-6.179, -1.829, 10.422], [-3.202, -5.095, 10.51], [-3.139, -1.871, 10.496], [-6.278, -6.99, 10.512], [-3.16, -7.01, 10.579], [-4.735, -9.776, 11.09], [-7.851, -9.574, 11.168], [-1.596, -4.457, 11.232], [-4.729, -7.885, 11.334], [-4.68, -2.514, 11.413], [-4.808, -4.538, 11.5], [-7.838, -7.609, 11.535], [-1.486, -1.732, 11.561], [-7.507, -3.886, 12.875], [-7.93, -9.886, 13.019], [-5.253, -5.725, 13.13], [-4.658, -1.576, 13.275], [-5.118, -7.592, 13.304], [-7.041, -5.604, 13.558], [-3.306, -9.66, 13.546], [-2.784, -3.592, 13.63], [-7.013, -7.466, 14.156], [-6.491, -1.367, 14.23], [-5.027, -9.351, 14.232], [-4.506, -3.21, 14.314], [-2.496, -5.432, 14.456], [-7.052, -9.322, 14.717], [-4.492, -5.208, 14.786], [-6.475, -3.218, 14.686], [-2.058, -1.083, 14.753], [-2.632, -7.262, 14.794], [-3.952, -1.035, 15.215], [-4.573, -7.163, 15.226], [-2.023, -2.902, 15.428], [-8.974, -9.037, 15.38], [-6.411, -5.016, 15.443], [-5.773, -0.778, 16.087], [-4.562, -8.957, 16.119], [-3.92, -2.843, 16.152], [-6.354, -6.898, 16.116], [-2.014, -4.843, 16.196], [-8.236, -6.802, 16.688], [-1.377, -0.72, 16.618], [-3.92, -4.728, 16.972], [-6.435, -8.692, 16.904], [-5.89, -2.694, 16.588], [-1.423, -2.497, 17.378], [-3.88, -6.601, 17.254], [-3.274, -0.437, 17.262], [-5.796, -4.529, 17.397], [-8.352, -8.634, 17.33], [-1.304, -4.284, 18.154], [-3.886, -8.36, 18.098], [-3.248, -2.19, 18.135], [-5.71, -6.426, 18.061], [-5.073, -0.238, 18.102], [-0.784, -0.126, 18.637], [-3.273, -4.147, 18.721], [-5.785, -8.272, 18.742], [-5.198, -2.142, 18.581], [-7.685, -6.241, 18.658], [-0.797, -2.028, 19.299], [-3.36, -6.079, 19.208], [-5.91, -10.183, 19.224], [-5.216, -3.964, 19.339], [-7.724, -8.181, 19.225], [-3.324, -7.928, 19.937], [-2.677, -1.818, 20.022], [-5.191, -5.865, 19.985], [-7.69, -9.974, 20.04], [-7.082, -3.872, 20.03], [-3.263, -9.806, 20.626], [-2.596, -3.686, 20.818], [-5.172, -7.667, 20.807], [-4.661, -1.697, 20.512], [-7.007, -5.677, 20.82], [-2.7, -5.554, 21.193], [-5.202, -9.593, 21.226], [-4.547, -3.488, 21.239], [-7.084, -7.596, 21.173], [-6.472, -1.503, 21.217]]}, "structure_relaxed_in_r2scan": {"lattice_angstrom": [[-6.291, 0.0, 0.0], [-3.145, -10.195, 0.0], [4.052, 3.446, 38.42]], "species": ["V", "V", "V", "V", "V", "N", "N", "N", "N", "N", "V", "V", "V", "V", "N", "N", "V", "N", "N", "V", "V", "V", "N", "N", "N", "V", "N", "V", "N", "N", "N", "Al", "N", "Al", "Al", "Al", "N", "N", "N", "Ga", "N", "N", "Ga", "Ga", "N", "Ga", "Al", "N", "Al", "Al", "Al", "N", "N", "N", "N", "N", "N", "N", "Ga", "Ga", "Ga", "Ga", "Al", "N", "Al", "N", "Al", "N", "Al", "N", "Ga", "N", "Ga", "N", "Ga", "N", "Ga", "N", "Al", "N", "Al", "N", "Al", "N", "Al", "N", "Ga", "N", "Ga", "N", "Ga", "N", "Ga", "N", "Al", "N", "Al", "N", "Al", "N", "Al", "N", "Ga", "N", "Ga", "N", "Ga", "N", "Ga", "N", "Al", "N", "Al", "N", "Al", "N", "Al", "N", "Ga", "N", "Ga", "N", "Ga", "N", "Ga", "N", "Al", "N", "Al", "N", "Al", "N", "Al", "N", "Ga", "N", "Ga", "N", "Ga", "N", "Ga", "N", "Al", "Al", "Al", "Al", "N", "N", "N", "N", "N", "N", "N", "Ga", "Ga", "Ga", "N", "Ga", "Al", "Al", "Al", "N", "Al", "N", "N", "N", "N", "N", "N", "Ga", "Ga", "N", "Ga", "Ga", "V", "V", "V", "N", "N", "N", "N", "N", "V", "V", "V", "V", "V", "N", "N", "N", "N", "N", "V", "V", "V", "V", "V", "N", "N", "N", "N", "N", "V", "V", "V", "V", "V", "N", "N", "N", "N", "N", "V", "V", "V", "V", "V", "N", "N", "N", "N", "N", "V", "V", "V", "V", "V", "N", "N", "N", "N", "N", "V", "V", "V", "V", "V", "N", "N", "N", "N", "N"], "cartesian_positions_angstrom": [[-3.508, -0.546, -16.672], [-6.015, -4.518, -16.458], [-4.08, -6.816, -16.389], [-8.705, -8.635, -16.438], [-1.551, -2.458, -16.24], [-3.563, -2.377, -15.939], [-6.014, -6.487, -15.704], [-1.624, -4.431, -15.827], [-5.353, -0.284, -15.781], [-4.279, -8.722, -15.591], [-5.545, -2.169, -15.183], [-3.342, -4.052, -14.928], [-7.869, -6.199, -14.766], [-5.944, -8.322, -14.57], [-5.392, -3.941, -14.622], [-3.453, -6.04, -14.549], [-1.231, 0.035, -14.245], [-7.921, -8.054, -14.49], [-1.217, -1.806, -14.35], [-5.335, -5.772, -14.149], [-7.758, -10.02, -14.051], [-7.399, -3.717, -14.01], [-4.658, -1.63, -13.562], [-6.025, -9.895, -13.204], [-5.122, -7.472, -13.224], [-3.28, -7.544, -13.212], [-7.019, -5.438, -13.173], [-2.966, -1.889, -13.134], [-3.172, -9.529, -13.027], [-2.898, -3.787, -13.035], [-3.094, -6.912, -11.506], [-3.112, -4.912, -11.447], [-6.336, -1.908, -11.339], [-6.23, -10.044, -11.252], [-6.409, -5.243, -11.299], [-6.288, -0.086, -11.272], [-3.108, -1.753, -11.266], [-6.279, -7.012, -11.06], [-4.745, -4.515, -10.567], [-4.773, -2.538, -10.53], [-7.868, -9.603, -10.433], [-1.613, -4.493, -10.411], [-7.859, -7.662, -10.42], [-1.531, -2.539, -10.413], [-4.651, -9.567, -10.384], [-4.682, -7.624, -10.421], [-4.717, -5.08, -8.674], [-4.714, -1.903, -8.653], [-4.712, -0.01, -8.612], [-1.595, -5.094, -8.614], [-1.556, 0.01, -8.585], [-7.904, -6.985, -8.602], [-4.668, -6.968, -8.599], [-1.58, -1.877, -8.591], [-6.29, -4.519, -7.742], [-3.163, -4.504, -7.725], [-6.287, -9.6, -7.717], [-3.128, -9.617, -7.695], [-6.285, -7.631, -7.743], [-6.285, -2.552, -7.727], [-3.155, -2.547, -7.72], [-3.142, -7.656, -7.674], [-3.151, -5.084, -5.906], [-3.145, -6.977, -5.875], [-6.288, -5.088, -5.914], [-6.29, -6.984, -5.912], [-3.142, -10.196, -5.891], [-6.288, -1.893, -5.902], [-6.291, -10.183, -5.901], [-3.148, -1.883, -5.898], [-4.718, -7.645, -4.994], [-4.718, -9.611, -4.994], [-7.864, -7.645, -4.994], [-7.864, -9.611, -4.994], [-1.573, -2.548, -4.994], [-1.573, -4.514, -4.994], [-4.718, -2.548, -4.994], [-4.718, -4.514, -4.994], [-1.573, -5.086, -3.178], [-7.864, -6.978, -3.178], [-4.718, -5.086, -3.178], [-4.718, -6.978, -3.178], [-7.864, -10.184, -3.178], [-4.718, -1.881, -3.178], [-4.718, -10.184, -3.178], [-1.573, -1.881, -3.178], [-3.145, -7.645, -2.27], [-3.145, -9.611, -2.27], [-6.291, -7.645, -2.27], [-6.291, -9.611, -2.27], [-6.291, -2.548, -2.27], [-6.291, -4.514, -2.27], [-3.145, -2.548, -2.27], [-3.145, -4.514, -2.27], [-6.291, -5.086, -0.454], [-6.291, -6.978, -0.454], [-3.145, -5.086, -0.454], [-3.145, -6.978, -0.454], [-6.291, -10.184, -0.454], [-3.145, -1.881, -0.454], [-3.145, -10.184, -0.454], [-6.291, -1.881, -0.454], [-7.864, -7.645, 0.454], [-7.864, -9.611, 0.454], [-4.718, -7.645, 0.454], [-4.718, -9.611, 0.454], [-4.718, -2.548, 0.454], [-4.718, -4.514, 0.454], [-1.573, -2.548, 0.454], [-1.573, -4.514, 0.454], [-4.718, -5.086, 2.27], [-4.718, -6.978, 2.27], [-1.573, -5.086, 2.27], [-7.864, -6.978, 2.27], [-4.718, -10.184, 2.27], [-1.573, -1.881, 2.27], [-7.864, -10.184, 2.27], [-4.718, -1.881, 2.27], [-6.291, -7.645, 3.178], [-6.291, -9.611, 3.178], [-3.145, -7.645, 3.178], [-3.145, -9.611, 3.178], [-3.145, -2.548, 3.178], [-3.145, -4.514, 3.178], [-6.291, -2.548, 3.178], [-6.291, -4.514, 3.178], [-3.145, -5.086, 4.994], [-3.145, -6.978, 4.994], [-6.291, -5.086, 4.994], [-6.291, -6.978, 4.994], [-3.145, -10.184, 4.994], [-6.291, -1.881, 4.994], [-6.291, -10.184, 4.994], [-3.145, -1.881, 4.994], [-4.717, -7.639, 5.909], [-4.718, -9.601, 5.882], [-7.865, -7.636, 5.907], [-7.864, -9.598, 5.87], [-1.573, -2.542, 5.909], [-1.577, -4.505, 5.915], [-4.715, -2.549, 5.905], [-4.717, -4.511, 5.907], [-4.717, 0.008, 7.653], [-1.573, 0.02, 7.678], [-4.72, -5.08, 7.718], [-1.588, -5.071, 7.732], [-4.699, -1.891, 7.727], [-7.868, -6.959, 7.738], [-1.569, -1.882, 7.741], [-4.714, -6.972, 7.744], [-3.132, -9.569, 8.521], [-6.307, -9.583, 8.525], [-6.291, -4.504, 8.62], [-6.3, -7.632, 8.638], [-6.282, -2.542, 8.648], [-3.135, -7.618, 8.661], [-3.168, -4.524, 8.675], [-3.127, -2.558, 8.677], [-6.245, 0.043, 10.285], [-3.184, 0.016, 10.292], [-6.296, -5.094, 10.402], [-6.188, -1.823, 10.424], [-3.202, -5.099, 10.509], [-3.143, -1.853, 10.486], [-6.268, -6.995, 10.502], [-3.148, -7.008, 10.561], [-4.73, -9.76, 11.105], [-7.856, -9.576, 11.17], [-1.586, -4.476, 11.24], [-4.713, -7.861, 11.359], [-4.684, -2.516, 11.416], [-4.792, -4.53, 11.446], [-7.824, -7.614, 11.536], [-1.497, -1.699, 11.568], [-7.555, -3.876, 12.862], [-7.966, -9.849, 13.039], [-5.249, -5.635, 13.148], [-4.697, -1.567, 13.254], [-5.078, -7.533, 13.297], [-7.038, -5.527, 13.636], [-3.329, -9.619, 13.589], [-2.807, -3.547, 13.658], [-6.935, -7.392, 14.223], [-6.457, -1.323, 14.282], [-5.07, -9.282, 14.276], [-4.538, -3.192, 14.323], [-2.549, -5.381, 14.523], [-7.077, -9.278, 14.707], [-4.524, -5.164, 14.858], [-6.526, -3.165, 14.734], [-2.086, -1.019, 14.838], [-2.593, -7.193, 14.962], [-4.055, -0.992, 15.255], [-4.588, -7.091, 15.24], [-2.06, -2.834, 15.51], [-8.998, -9.013, 15.399], [-6.414, -4.923, 15.499], [-5.807, -0.692, 16.116], [-4.587, -8.847, 16.146], [-3.948, -2.784, 16.189], [-6.398, -6.814, 16.115], [-2.035, -4.771, 16.212], [-8.278, -6.662, 16.919], [-1.386, -0.592, 16.663], [-3.901, -4.626, 17.02], [-6.503, -8.682, 16.779], [-5.901, -2.604, 16.62], [-1.404, -2.407, 17.478], [-3.961, -6.489, 17.411], [-3.336, -0.391, 17.265], [-5.82, -4.42, 17.495], [-8.384, -8.575, 17.36], [-1.496, -4.336, 18.073], [-3.819, -8.254, 18.224], [-3.247, -2.105, 18.179], [-5.955, -6.366, 17.983], [-5.062, -0.141, 18.226], [-0.783, -0.011, 18.654], [-3.295, -4.032, 18.804], [-5.824, -8.211, 18.622], [-5.207, -2.059, 18.67], [-7.683, -6.139, 18.84], [-0.706, -1.761, 19.551], [-3.268, -5.938, 19.316], [-5.879, -10.105, 19.221], [-5.168, -3.881, 19.451], [-7.715, -8.066, 19.318], [-3.34, -7.831, 20.048], [-2.663, -1.742, 20.06], [-5.18, -5.808, 19.988], [-7.683, -9.849, 20.11], [-7.076, -3.732, 20.03], [-3.35, -9.795, 20.624], [-2.506, -3.533, 21.017], [-5.186, -7.524, 20.955], [-4.665, -1.554, 20.589], [-6.93, -5.492, 20.923], [-2.666, -5.428, 21.25], [-5.212, -9.461, 21.206], [-4.474, -3.359, 21.311], [-7.076, -7.472, 21.192], [-6.4, -1.41, 21.46]]}}], "notes_on_the_results": {"notes": ["at this strain the contact's ideal crystal is unstable, and distorts in the cell as it does in the bulk; the interface energy is rough, since a thin film needn't distort just as that bulk does, and each 0.03 eV an atom between them is worth about 0.4 J/m², or 18% of the interface energy", "the search could add or remove atoms at the chemical potentials given, as if from a reservoir, and the interface energy includes what that gained; had the two crystals been their only source, with pure elements left over or the alloy's proportions shifted, the same cells would give 2.19 J/m², or less if those elements reacted in turn"]}, "run_times": ["structure search with the learned potential PET-MAD, 2 runs (241 to 242 atoms): 1,199 to 1,206 s each on 16 vCPUs (AMD EPYC).", "r²SCAN relaxation in our DFT code, 2 runs (241 to 242 atoms): 674 to 841 s each on 16 vCPUs (AMD EPYC, Intel Xeon).", "r²SCAN single point in our DFT code (241 atoms): 1,910 s on 16 vCPUs (AMD EPYC).", "r²SCAN single point in our DFT code (242 atoms): 262 s on 16 vCPUs (AMD EPYC).", "relaxation of the strained bulk contact with the learned potential PET-MAD, 2 runs (2 atoms): 17 s each on 4 vCPUs (Intel Xeon).", "relaxations of a shaken bulk supercell with the learned potential PET-MAD, 2 runs (80 atoms): 99 to 106 s each on 16 vCPUs (AMD EPYC).", "r²SCAN relaxation of a bulk supercell of the contact in our DFT code, 2 runs (80 atoms): 101 to 240 s each on 16 vCPUs (AMD EPYC, Intel Xeon).", "r²SCAN single point of a bulk supercell of the contact in our DFT code, 4 runs (80 atoms): 52 to 249 s each on 16 vCPUs (Intel Xeon).", "r²SCAN single points of the bulk references in our DFT code (2 atoms): 15 s on 16 vCPUs (Intel Xeon)."]}